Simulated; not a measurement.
{"formula": "TiNiPdAu", "space_group": "I-4m2", "property": "optical response and colour of a metal", "method": {"name": "r²SCAN", "program": "dft", "known_error": "In our tests on 21 metals, its reflectance near 633 nm missed the measured one by 4 percentage points in the median, but by 19 to 28 in copper, TiN and AuAl₂, and in an earlier test by 38 in VN."}, "notes": ["The spectrum is that of independent particles, without local fields or spin–orbit coupling. The free electrons' damping isn't calculated, but taken as 0.1 eV. The transitions between bands are smeared by 0.1 eV, and their lifetimes, which would smooth peaks and dips, are left out.", "A reflectance is a flat surface's at normal incidence, and the colour is that of its mirror reflection in daylight. They and ε are means over polarisations. The film is free-standing and has that mean ε, and the sunlight is AM1.5G. The sphere is far smaller than the wavelength, and a value for a range is a mean over photon energy.", "r²SCAN puts the filled d bands of Au too high, so any transitions from them begin too low, in a true metal by some tenths of an eV.", "The lowest plasmon is taken as the first energy at which ε₁ rises through zero with an ε₂ under 2, or under 5 if that zero is sharp. The strongest peak of energy loss can lie far higher. Over 8 eV ε₁ often grazes zero, so the plasmon can be many eV wide, and another zero could have counted. Its energy hasn't been tested against measurement."], "values": {"unscreened_plasma_energy_of_free_electrons_eV": 4.12, "least_unscreened_plasma_energy_over_polarisations_eV": 3.96, "polarisation_of_plasmon_and_onset": "along c", "lowest_plasmon_eV": 10.78, "interband_onset_eV": 0.42, "reflectance_percent": {"450 nm": 64, "550 nm": 58, "633 nm": 57, "650 nm": 58}, "permittivity_at_633_nm": {"ε1": 6.8, "ε2": 29}, "interband_ε2": {"0.5 eV": 2.1, "0.75 eV": 8.3, "1 eV": 19, "1.25 eV": 32, "1.5 eV": 31, "2 eV": 28, "3 eV": 24, "5 eV": 7.5}, "colour_CIELAB": {"L*": 81, "a*": 0, "b*": -4, "C*": 4}, "sunlight_absorbed_by_an_opaque_piece_percent": 42, "daylight_through_a_10_nm_film_percent": 13, "width_of_hyperbolic_range_eV": 0.0, "absorption_of_a_small_sphere_in_water_um2_per_um3": {"400 to 700 nm": 8.3, "700 to 1350 nm": 2.6}, "mean_interband_ε2_from_800_to_2500_nm": 19}, "structure": {"cell": {"a": 3.86, "c": 7.71}, "sites": [["Ti", "2a", 0, 0, 0], ["Ni", "2c", 0, 0.5, 0.25], ["Pd", "2d", 0, 0.5, 0.75], ["Au", "2b", 0, 0, 0.5]], "relaxed_in": "r²SCAN", "starting_structure": "a calculated one from the Alexandria database"}, "ground_state": {"method": "r²SCAN", "program": "dft", "energy_above_hull_meV_per_atom": 54, "magnetic_order": "none"}, "notes_on_the_results": {"notes": ["The free electrons' plasma energy is 4.12 eV (4.0 across c and 4.4 along c). The plasmon is given for light polarised along c, where the crystal conducts best. That polarisation's ε₁ first rises through zero at 0.74 eV, but with an ε₂ of 11 that is too damped to count as a plasmon. The lowest zero that is sharp, or has little loss, is the plasmon at 10.78 eV.", "Up to 8 eV, the mean ε₂ of the transitions between bands has local peaks of 37 at 1.7 eV, 33 at 2.4 eV and 5.4 at 7.2 eV. For light polarised along c, the ε₂ of the transitions between bands first reaches 1 at 0.42 eV. A clear window, in which it stays under 1 just above the plasmon, is looked for only where the plasmon lies under 5 eV.", "At 633 nm, depending on the polarisation, it reflects 60% across c and 51% along c, a contrast of 9 points.", "Between 0.5 and 5 eV, a small sphere of it in water absorbs with its most prominent peak at 0.58 eV, where its cross-section for each volume is 4.1 μm² per μm³ and ε is −2.3 + 12i for the polarisation that absorbs most. By 5 eV that cross-section has risen further, to 71. The sphere's plasmon needs ε₁ near −3.5 and a small ε₂.", "From 2.42 eV to 2.77 eV, ε₁ is negative for one polarisation and positive for another, and that is the widest of several such stretches. But to count as hyperbolic it has to be larger in size than ε₂ in both, and no such range is 0.05 eV wide. Within that stretch it comes nearest at 2.69 eV, where ε is −4.4 + 28i across c and 6.8 + 40i along c."]}, "run_times": {"this_property": ["r²SCAN single point with independent-particle optics (4 atoms, 1,024 k-points, 68 bands, k·p interpolation between the k-points): 49 s on 4 vCPUs (AMD EPYC)."]}}